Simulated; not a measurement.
{"formula": "BaHgSe2", "space_group": "Pmc2_1", "property": "an insulator's quasiparticle gap, as photoemission measures it", "method": {"name": "G₀W₀, starting from the crystal as relaxed in r²SCAN+rVV10", "program": "dft", "settings": {"start": "PBE"}, "as_run": ["G₀W₀ from PBE, by the DFT code, on the structure that r²SCAN+rVV10 relaxed in the DFT code, with the screening's full dependence on frequency and without spin–orbit coupling or phonons."], "by_quantity": ["band gap, least direct gap: G₀W₀ from PBE"], "in_general": "One step of many-body perturbation theory corrects a starting functional's band edges for screened exchange and correlation. Excitons, phonons and spin–orbit coupling, which usually lower absorption edges, are left out. Started from r²SCAN it averaged 0.1 eV above 24 simple solids' measured gaps, and started from HSE06 0.3, scattering by 0.2. From r²SCAN, shallow filled d levels left gaps too narrow, by 1.4 eV in CuCl and 0.5 in ZnO, probably partly because our basis is incomplete. The DFT code calculates the quasiparticle levels. Our own scripts extrapolate them in plane waves and k-points, interpolate the corrections onto the crystal's denser bands, and for heavy atoms may estimate spin–orbit coupling from its effect in r²SCAN.", "caveats": ["One step of GW depends on its start. From PBE it usually leaves gaps too narrow, most with shallow filled d levels, or where it more than doubles PBE's gap."]}, "notes": ["G₀W₀ from PBE, by the DFT code, on the structure that r²SCAN+rVV10 relaxed in the DFT code, with the screening's full dependence on frequency and without spin–orbit coupling or phonons."], "caution": "Some of these results are doubtful; see the notes after them.", "values": {"band_gap_by_G₀W₀_from_PBE_in_eV": 1.68, "least_direct_gap_by_G₀W₀_from_PBE_in_eV": 1.73, "excess_of_the_least_direct_gap_over_the_band_gap_by_G₀W₀_from_PBE_in_eV": 0.04}, "structure": {"cell": {"a": 4.374, "b": 14.906, "c": 7.608}, "sites": [["Ba", "2a", 0, 0.1012, 0], ["Ba", "2a", 0, 0.3916, 0.3201], ["Hg", "2b", 0.5, 0.1433, 0.5066], ["Hg", "2b", 0.5, 0.3515, 0.8395], ["Se", "2a", 0, 0.2263, 0.621], ["Se", "2b", 0.5, 0.0164, 0.2755], ["Se", "2b", 0.5, 0.2603, 0.1116], ["Se", "2b", 0.5, 0.4701, 0.6113]], "relaxed_in": "r²SCAN+rVV10", "starting_structure": "a measured one from the Crystallography Open Database"}, "notes_on_the_results": {"notes": ["Band gap by G₀W₀: 1.68 eV, indirect, from Γ to the zone-boundary point k = (0, 0.5, 0). At their nearest, the two edges' k-points lie 0.21 Å⁻¹ apart. The least direct gap is 1.73 eV, at the zone-boundary point k = (0, 0.5, 0). Here k is in the reciprocal axes of the conventional cell.", "In PBE, G₀W₀'s two edge states lie 0.95 eV apart. With bare exact exchange in place of PBE's exchange and correlation they would lie 5.9 eV apart, so screening takes back 4.2 eV. The quasiparticles' weights Z are 0.74 at the top and 0.77 at the bottom.", "Convergence: 18 k-points, with the screening and the empty bands cut off at 100 eV, give an unconverged 1.66 eV. Extrapolating the mesh, from 6 and 18 points, changes that by +0.01 eV. Extrapolating the basis, by runs with harder PAW files and cutoffs of up to 260 eV on a coarser mesh, and by a remainder that is fitted to higher cutoffs in small cells, changes it by +0.01 eV. An edge lies between the mesh's points, where the correction is interpolated. The numerical error is about ±0.06 eV, mostly from the basis.", "Spin–orbit coupling narrows r²SCAN's gap by 0.08 eV."], "on_the_method": {"caveats": ["An edge lies between the mesh's points, where the correction is interpolated. The numerical error is about ±0.06 eV, mostly from the basis."], "uncertainty_of_the_calculation": {"band gap": "0.06 eV"}}}, "run_times": {"this_calculation": ["G₀W₀@PBE quasiparticle energies with their ground state, 3 runs (16 atoms): from 4.5 min (2 k-points, 1,251 bands, 100 eV screening cutoff) to 25 min (6 k-points, 1,251 bands, 100 eV screening cutoff) on 4 vCPUs, summing to 38 min.", "G₀W₀@PBE quasiparticle energies with their ground state, 2 runs (16 atoms): 3.8 min (2 k-points, 2,512 bands, 165 eV screening cutoff) and 21 min (18 k-points, 1,251 bands, 100 eV screening cutoff) on 16 vCPUs (AMD EPYC).", "G₀W₀@PBE quasiparticle energies with their ground state (16 atoms, 2 k-points, 4,847 bands, 260 eV screening cutoff): 10 min on 60 vCPUs (AMD EPYC).", "r²SCAN+rVV10 single point with band energies (16 atoms, 24 k-points, bands at 7 k-points): 18 s on 4 vCPUs (AMD EPYC).", "r²SCAN single point, 2 runs (16 atoms): 19 s (24 k-points) and 53 s (80 k-points) on 4 vCPUs (AMD EPYC).", "r²SCAN single point with band energies (16 atoms, 24 k-points, bands at 44 k-points): 22 s on 16 vCPUs (Intel Xeon).", "r²SCAN single point with band energies, 3 runs (16 atoms, 24 k-points): from 17 s (bands at 2 k-points) to 26 s (bands at 8 k-points) on 4 vCPUs (AMD EPYC), summing to 65 s.", "r²SCAN+SOC single point with band energies (16 atoms, 24 k-points, with a search for the band edges over many further k-points): 49 s on 16 vCPUs (Intel Xeon).", "Together these used 20 vCPU-hours."]}}